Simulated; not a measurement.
{"formula": "GaSe", "space_group": "P6_3/mmc", "property": "point defect", "of": {"defect": "O on Se's site"}, "method": {"name": "HSE06 supercell at one k-point, with the atoms held where r²SCAN+rVV10 left them after a search in PBEsol, and corrected for its size", "program": "VASP 6.6.1, with our DFT code for the band gap and the permittivities, and pydefect 0.10.1 for the correction", "known_error": "This sort of defect wasn't checked systematically, but donors' levels deeper than 0.1 eV were 0.3 eV from measured ones on average, and anion vacancies' 0.5 eV."}, "notes": ["Charges from +2 to −2 were calculated, in a supercell of 56 atoms whose images lie 9.9 Å apart. There, at one mean-value k-point, away from Γ, VASP relaxed 15 defect structures with PBEsol, and then, with r²SCAN+rVV10, the best at each charge that the defect held. A relaxation stops, often at its first step in the second functional, once it is predicted to gain under 4 meV more in the first or 8 meV in the second, and that gain is counted. One that runs out of steps may have up to 50 meV left. The size correction (after Kumagai and Oba) uses a static permittivity of 6.0 to 10.3 by axis.", "An electron that might trap itself beside it wasn't sought. Only the nearest neighbours are listed, so longer bonds may be left out.", "The remaining notes are on the crystal's structure and ground state.", "The gap in r²SCAN+rVV10 is typically 20 to 30% too narrow, by our tests."], "structure": {"cell": {"a": 3.754, "c": 16.115}, "sites": [["Ga", "4f", "1/3", "2/3", 0.1745], ["Se", "4f", "1/3", "2/3", 0.6027]], "relaxed_in": "r²SCAN+rVV10", "starting_structure": "a measured one from the Crystallography Open Database"}, "values": {"host_band_gap_eV": 1.88, "stable_charges": [0], "transition_levels": []}, "ground_state": {"method": "r²SCAN+rVV10", "program": "our DFT code", "energy_above_hull_meV_per_atom": 0, "magnetic_order": "none"}, "notes_on_the_results": {"notes": ["VASP then ran HSE06 on three of the defect's structures and on the perfect cell, with the atoms held. Those are the states that were stable in r²SCAN or might become so, and the hybrid hasn't tested any other charge. The valence-band top is the perfect cell's highest level, moved by r²SCAN's step from its k-point to the true top, and the gap of 1.9 eV is HSE06's by our DFT code.", "The defect is neutral at every Fermi level, with no level found in the gap. No positive state was found to be stable in the gap. No negative state was found to be stable in the gap (though the crossing (0/−1) lies only 0.22 eV inside the conduction band).", "Counting from the valence-band top, the study from r²SCAN+rVV10's energies, in the same gap, has no level in the gap.", "At a charge of 0, it has 3 Ga at 1.98 Å, where Se had 3 Ga at 2.46 Å, and lies 0.7 Å off the site."]}, "run_times": {"this_property": ["Our DFT code, r²SCAN single point, 2 runs (8 atoms): 7 s (72 k-points) and 7 s (300 k-points) on 4 vCPUs (AMD EPYC).", "Our DFT code, r²SCAN single point with band energies, 3 runs (8 atoms): from 6 s (72 k-points, bands at 8 k-points) to 11 s (72 k-points, bands at 56 k-points) on 4 vCPUs (AMD EPYC), summing to 23 s.", "Our DFT code, HSE06 single point with band energies (8 atoms, 98 k-points, bands at 3 k-points): 51 s on 16 vCPUs (AMD EPYC).", "Our DFT code, r²SCAN DFPT Γ-point phonons, permittivity and Born charges with their ground state (8 atoms, 128 k-points, 432-point k-mesh for the density and further k-points of its own for the field's response): 32 s on 16 vCPUs (AMD EPYC).", "pydefect, finite-size charge corrections, 18 runs: 2 to 4 s each on 4 vCPUs (AMD EPYC), summing to 47 s.", "Its runs, timed or not, include those on the perfect crystal, and the semilocal search for the defect's structures."]}}